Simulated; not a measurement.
{"formula": "MgFe2NbO6", "space_group": "P1", "property": "Bader charges", "method": {"name": "r²SCAN+U (U = 2.5 eV on Fe), with Bader's analysis of the density", "program": "our DFT code", "known_error": "In our tests on over 100 crystals, our DFT code's and VASP's mean charges of an element differed by 0.01 e in the median, and by about 0.3 e at most, in perchlorates, where our DFT code's match a calculation with all the electrons."}, "notes": ["Sites are numbered by element in the order of the structure's list, and are given only where an element's atoms differ by 0.05 e or more.", "A Bader charge is not an oxidation state: in a salt it's usually smaller, and in an alloy it also counts how the atoms share the space.", "Our own script averages the atoms' charges, and gives any maximum of the density on a bond between two like atoms of a non-metal or metalloid to those atoms.", "The remaining notes are on the crystal's structure and ground state.", "In our tests on oxides, the gap in r²SCAN with a U missed measured ones by 0.5 eV on average, and was about as often too wide as too narrow.", "r²SCAN+U can choose the wrong magnetic order, or give one to a crystal that really has none."], "caution": "The crystal's structure or ground state is in some doubt; see the notes after the results.", "values": {"mean_charges_e": {"Mg": 1.77, "Fe": 1.69, "Nb": 2.85, "O": -1.33}, "charges_of_unlike_sites_e": {"Fe1": 1.49, "Fe2": 1.88, "O1": -1.31, "O2": -1.36, "O3": -1.37, "O4": -1.29, "O5": -1.36, "O6": -1.31}, "mean_basin_volumes_Å3": {"Mg": 4.8, "Fe": 8.7, "Nb": 9.0, "O": 12.8}}, "structure": {"cell": {"a": 5.148, "b": 5.159, "c": 5.521, "alpha": 91.02, "beta": 116.83, "gamma": 119.56}, "sites": [["Mg", "1a", 0, 0, 0], ["Fe", "1a", 0.4166, 0.7044, 0.1252], ["Fe", "1a", 0.4265, 0.2108, 0.6398], ["Nb", "1a", 0.0009, 0.4987, 0.5047], ["O", "1a", 0.1952, 0.7824, 0.3181], ["O", "1a", 0.2076, 0.9059, 0.8007], ["O", "1a", 0.5027, 0.5937, 0.8123], ["O", "1a", 0.5336, 0.3939, 0.3219], ["O", "1a", 0.8919, 0.2952, 0.7992], ["O", "1a", 0.9308, 0.1309, 0.3229]], "relaxed_in": "r²SCAN+U (U = 2.5 eV on Fe)", "starting_structure": "a calculated one from the Alexandria database"}, "ground_state": {"method": "r²SCAN+U", "program": "our DFT code", "energy_above_hull_meV_per_atom": 24, "magnetic_order": "ferrimagnetic"}, "notes_on_the_results": {"notes": ["The remaining notes are on the crystal's structure and ground state.", "The lowest calculated mixture of competing phases rests on the fitted energy of Fe, with which that metal's compounds are usually off by 0.1 eV for each of its atoms, and seldom by over 0.3. Alloys and other metal-rich compounds of Fe are left out in r²SCAN+U, and one of them might lower the mixture."]}, "run_times": {"this_property": ["Our DFT code, r²SCAN+U single point with Bader charges (10 atoms, 7×7×7 k-mesh, spin-polarised): 36 s on 16 vCPUs (AMD EPYC)."]}}